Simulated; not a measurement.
{"series": "on several surfaces: first SiMe(NMe₂)₃ binds at X–H and loses NMe₂ as HNMe₂; and in this step H₂O replaces the grafted group's NMe₂ with OH, releasing HNMe₂", "what_changes": "the surface", "about": "These values are gathered from the members' own records, and the series may have further members that aren't given here. A pair of members is compared in the methods that have both. The methods disagree on it if two put it in opposite orders, each by more than any stated margin, and it's otherwise too close to tell if one is within that margin. Signs are counted likewise. A percentage is null where the mean size is within the margin. Agreement between methods doesn't show that they're right.", "quantities": [{"quantity": "the adsorption energy, in eV", "methods_and_checks": ["Plane-wave PAW DFT on slabs in VASP 6.6.1, with no zero-point terms. A learned potential proposed the structures, r²SCAN+rVV10 converged them, and any other method is a single point on those. This sort of step missed our check against measurements. Against 4 measured apparent activation energies, of silanes with silica's OH and of water with Al–CH₃, with zero-point terms added, r²SCAN+rVV10 was off by 0.27 eV on average (31% of their mean size), and too low in 2. On the same structures the error was 0.26 eV (30%) in HSE06-D3(BJ), 0.28 eV (33%) in rev-vdW-DF2, 0.48 eV (56%) in RPBE. Of 5 differences over 0.3 eV between those cases, r²SCAN+rVV10 had the right sign in 3, and was off by 0.45 eV (55%) on average. One reference was measured in supercritical CO₂, and one is our slope through two measured rates. No barrier of a metal precursor, or on a nitride, was checked. As a rough test of energies, one molecule's ligand exchanges in r²SCAN+rVV10 released this share of a whole cycle's measured heat, which includes the film's condensation: 72% for Al₂O₃. These checks, and any counts of repeated searches, are from calculations in our DFT code, another code. On our DFT code's structures for 81 cases, VASP's barriers and energies differed from that code's by a mean 0.016 eV in r²SCAN+rVV10 (1.4% of their mean size), by 0.009 eV or less in HSE06-D3(BJ) and RPBE (under 1%), and by 0.031 eV in rev-vdW-DF2 (3%). In the 38 quickest of 64 cases that were repeated whole, r²SCAN+rVV10's values differed by a median 0.013 eV (1%). But three of those searches ended with another path or site, and had values up to fourfold, or 1.5 eV, apart. RPBE has no dispersion term, so can put a state that dispersion binds, as it does a large adsorbed molecule, far too high. The methods' agreement is therefore also counted without it. A value “on a cluster” is a hybrid's on the slab, corrected to the named method on a cluster that is cut from it, and so isn't independent of that hybrid's."], "members": [{"member": "amorphous SiO₂ with 4.1 OH per nm²", "note": "Its own record lists a doubt. Its path starts with one bond already parted, for which no saddle was located. It lies at whichever site of one amorphous patch its own search chose, so a difference from another member can be that of their sites.", "r²SCAN+rVV10": -0.58, "CCSD(T) on a cluster": -0.53, "HSE06-D3(BJ)": -0.57, "rev-vdW-DF2": -0.53, "RPBE": -0.35, "ωB97M-V on a cluster": -0.56}, {"member": "α-cristobalite SiO₂(101) with 4.9 single silanols per nm²", "note": "Its own record lists a doubt.", "r²SCAN+rVV10": -0.77, "CCSD(T) on a cluster": -0.72, "HSE06-D3(BJ)": -0.74, "rev-vdW-DF2": -0.7, "RPBE": -0.33, "ωB97M-V on a cluster": -0.72}], "agreement": {"margin": 0.03, "all methods but CCSD(T) on a cluster and RPBE and ωB97M-V on a cluster": {"on_each_member's_sign": {"agree": 2, "disagree": 0}, "on_each_pair's_order": {"agree": 1, "disagree": 0}}, "all methods": {"on_each_member's_sign": {"agree": 2, "disagree": 0}, "on_each_pair's_order": {"agree": 0, "disagree": 0, "too_close_to_tell": 1}}, "HSE06-D3(BJ) against r²SCAN+rVV10": {"on_each_member's_sign": {"agree": 2, "disagree": 0}, "on_each_pair's_order": {"agree": 1, "disagree": 0}, "mean_difference": 0.02, "mean_absolute_difference_as_percent_of_the_mean_size": 3.0, "mean_absolute_difference_in_changes_between_members_as_percent_of_their_mean_size": 10.5}, "rev-vdW-DF2 against r²SCAN+rVV10": {"on_each_member's_sign": {"agree": 2, "disagree": 0}, "on_each_pair's_order": {"agree": 1, "disagree": 0}, "mean_difference": 0.06, "mean_absolute_difference_as_percent_of_the_mean_size": 8.9, "mean_absolute_difference_in_changes_between_members_as_percent_of_their_mean_size": 10.5}, "CCSD(T) on a cluster against r²SCAN+rVV10": {"on_each_member's_sign": {"agree": 2, "disagree": 0}, "on_each_pair's_order": {"agree": 1, "disagree": 0}, "mean_difference": 0.05, "mean_absolute_difference_as_percent_of_the_mean_size": 7.4, "mean_absolute_difference_in_changes_between_members_as_percent_of_their_mean_size": 0.0}, "RPBE against r²SCAN+rVV10": {"on_each_member's_sign": {"agree": 2, "disagree": 0}, "on_each_pair's_order": {"agree": 0, "disagree": 0, "too_close_to_tell": 1}, "mean_difference": 0.335, "mean_absolute_difference_as_percent_of_the_mean_size": 49.6, "mean_absolute_difference_in_changes_between_members_as_percent_of_their_mean_size": 110.5}, "ωB97M-V on a cluster against r²SCAN+rVV10": {"on_each_member's_sign": {"agree": 2, "disagree": 0}, "on_each_pair's_order": {"agree": 1, "disagree": 0}, "mean_difference": 0.035, "mean_absolute_difference_as_percent_of_the_mean_size": 5.2, "mean_absolute_difference_in_changes_between_members_as_percent_of_their_mean_size": 15.8}}}, {"quantity": "the reaction energy, in eV", "methods_and_checks": ["Plane-wave PAW DFT on slabs in VASP 6.6.1, with no zero-point terms. A learned potential proposed the structures, r²SCAN+rVV10 converged them, and any other method is a single point on those. This sort of step missed our check against measurements. Against 4 measured apparent activation energies, of silanes with silica's OH and of water with Al–CH₃, with zero-point terms added, r²SCAN+rVV10 was off by 0.27 eV on average (31% of their mean size), and too low in 2. On the same structures the error was 0.26 eV (30%) in HSE06-D3(BJ), 0.28 eV (33%) in rev-vdW-DF2, 0.48 eV (56%) in RPBE. Of 5 differences over 0.3 eV between those cases, r²SCAN+rVV10 had the right sign in 3, and was off by 0.45 eV (55%) on average. One reference was measured in supercritical CO₂, and one is our slope through two measured rates. No barrier of a metal precursor, or on a nitride, was checked. As a rough test of energies, one molecule's ligand exchanges in r²SCAN+rVV10 released this share of a whole cycle's measured heat, which includes the film's condensation: 72% for Al₂O₃. These checks, and any counts of repeated searches, are from calculations in our DFT code, another code. On our DFT code's structures for 81 cases, VASP's barriers and energies differed from that code's by a mean 0.016 eV in r²SCAN+rVV10 (1.4% of their mean size), by 0.009 eV or less in HSE06-D3(BJ) and RPBE (under 1%), and by 0.031 eV in rev-vdW-DF2 (3%). In the 38 quickest of 64 cases that were repeated whole, r²SCAN+rVV10's values differed by a median 0.013 eV (1%). But three of those searches ended with another path or site, and had values up to fourfold, or 1.5 eV, apart. RPBE has no dispersion term, so can put a state that dispersion binds, as it does a large adsorbed molecule, far too high. The methods' agreement is therefore also counted without it. A value “on a cluster” is a hybrid's on the slab, corrected to the named method on a cluster that is cut from it, and so isn't independent of that hybrid's."], "members": [{"member": "amorphous SiO₂ with 4.1 OH per nm²", "note": "Its own record lists a doubt. It lies at whichever site of one amorphous patch its own search chose, so a difference from another member can be that of their sites.", "r²SCAN+rVV10": -0.59, "HSE06-D3(BJ)": -0.48, "rev-vdW-DF2": -0.48, "RPBE": -0.76}, {"member": "α-cristobalite SiO₂(101) with 4.9 single silanols per nm²", "note": "Its own record lists a doubt.", "r²SCAN+rVV10": -0.63, "HSE06-D3(BJ)": -0.57, "rev-vdW-DF2": -0.53, "RPBE": -0.79}], "agreement": {"margin": 0.03, "all methods but RPBE": {"on_each_member's_sign": {"agree": 2, "disagree": 0}, "on_each_pair's_order": {"agree": 1, "disagree": 0}}, "all methods": {"on_each_member's_sign": {"agree": 2, "disagree": 0}, "on_each_pair's_order": {"agree": 0, "disagree": 0, "too_close_to_tell": 1}}, "HSE06-D3(BJ) against r²SCAN+rVV10": {"on_each_member's_sign": {"agree": 2, "disagree": 0}, "on_each_pair's_order": {"agree": 1, "disagree": 0}, "mean_difference": 0.085, "mean_absolute_difference_as_percent_of_the_mean_size": 13.9, "mean_absolute_difference_in_changes_between_members_as_percent_of_their_mean_size": 125.0}, "rev-vdW-DF2 against r²SCAN+rVV10": {"on_each_member's_sign": {"agree": 2, "disagree": 0}, "on_each_pair's_order": {"agree": 1, "disagree": 0}, "mean_difference": 0.105, "mean_absolute_difference_as_percent_of_the_mean_size": 17.2, "mean_absolute_difference_in_changes_between_members_as_percent_of_their_mean_size": 25.0}, "RPBE against r²SCAN+rVV10": {"on_each_member's_sign": {"agree": 2, "disagree": 0}, "on_each_pair's_order": {"agree": 0, "disagree": 0, "too_close_to_tell": 1}, "mean_difference": -0.165, "mean_absolute_difference_as_percent_of_the_mean_size": 27.0, "mean_absolute_difference_in_changes_between_members_as_percent_of_their_mean_size": 25.0}}}]}